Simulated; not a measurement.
{"formula": "Sr5(PO4)3F", "space_group": "P6_3/m", "property": "vacancy", "of": {"defect": "P vacancy", "charge": 0}, "method": {"name": "r²SCAN supercell, relaxed in a fixed cell", "program": "dft", "known_error": "In 25 pure metals the vacancy's energy was 0.3 eV from the measured one on average and up to 1.1 eV off, and five vacancies other than O's in compounds with a gap were 0.2 to 1.1 eV too low; no alloy or metallic compound was checked, and of magnetic compounds only two oxides, whose O vacancies were 0.3 and 0.9 eV too high."}, "notes": ["It is in a supercell of 126 atoms that repeats every 12.2 Å.", "In the compound the chemical potential of P is at most its element's, and wherever it is lower, the vacancy costs less by as much.", "Only the neutral defect was calculated, though in a crystal with a gap a charged one may cost less.", "The remaining notes are on the crystal's structure and ground state.", "The gap in r²SCAN is typically 20 to 30% too narrow, by our tests."], "structure": {"cell": {"a": 9.725, "c": 7.299}, "sites": [["Sr", "4f", "1/3", "2/3", -0.0003], ["Sr", "6h", 0.0143, 0.2545, 0.25], ["P", "6h", 0.4001, 0.3679, 0.25], ["O", "6h", 0.1494, 0.6688, 0.25], ["O", "6h", 0.5362, 0.1197, 0.25], ["O", "12i", 0.0845, 0.3448, 0.5789], ["F", "2a", 0, 0, 0.25]], "relaxed_in": "r²SCAN", "starting_structure": "a measured one from the Crystallography Open Database"}, "values": {"formation_energy_with_its_atom_put_in_its_element_eV": 13.41, "the_same_with_no_atom_moved_eV": 17.06, "element_as": "black P (space group Cmce; measured enthalpies usually start from red P or else from white P, which lies higher)", "change_of_net_moment_muB": 1.0}, "ground_state": {"method": "r²SCAN", "program": "dft", "energy_above_hull_meV_per_atom": 0, "magnetic_order": "none"}, "notes_on_the_results": {"notes": ["Relaxing moves the nearest atoms: 4 O by between 0.18 Å inwards and 0.32 Å outwards. That counts only the distance from the site, and the whole move is up to 1.92 Å. The distances that shorten by 0.4 Å or more, to under 3.6 Å, are 1 O–Sr from 3.42 to 2.47 Å, 1 O–Sr from 3.56 to 2.55 Å, 2 O–O from 2.52 to 1.40 Å, 1 O–Sr from 4.96 to 3.31 Å, 1 F–O from 3.28 to 2.70 Å, 1 O–O from 4.74 to 2.95 Å and 2 more, which may include new bonds.", "The crystal's gap in r²SCAN is 6.06 eV, and the vacancy leaves 1.0 electrons in it, about 0.7 eV above the valence band, and 6.0 electrons in it, about 1.8 eV above the valence band (from 1.4 to 2.0 eV in this cell), and 1.0 empty states in it, about 3.0 eV above the valence band.", "One Sr lies 9.2 Å away, about as far as the supercell reaches, yet its bond to one O, which is 8.1 Å from the defect, goes from 2.75 to 2.90 Å. So the distortion may be that of the defect and its copies together, and a lone one's may differ. A learned potential (PET-OMat) gave DFT its first guess. It also pushed the atoms around this vacancy to look for other minima, and the lowest that it reached in that way led DFT to a higher form. Nine further starting structures for DFT had a new bond or two between the vacancy's anions, or one anion moved into the empty site. One of the first kind gave the lowest form. Also relaxed: the same site from a pushed guess, 0.15 eV higher (its largest move is O's 1.44 Å, its shortest new contact is O–O at 1.42 Å and its highest filled level lies about 1.5 eV above the valence band); the same site from a starting structure with bonded anions, 0.17 eV higher (its largest move is O's 1.48 Å, its shortest new contact is O–O at 1.40 Å and its highest filled level lies about 2.0 eV above the valence band); the same site from the undistorted crystal, 0.31 eV higher (its largest move is O's 1.24 Å, its shortest new contact is O–O at 1.44 Å and its highest filled level lies about 1.5 eV above the valence band); the same site from a starting structure with an anion in the empty site, 0.42 eV higher."]}, "run_times": {"this_property": ["The learned potential PET-OMat, relaxations of a supercell with a vacancy (125 atoms, 1 defect position): 4.3 min on 16 vCPUs (AMD EPYC).", "r²SCAN relaxation in a fixed cell, 23 runs (4 k-points): from 41 s (126 atoms, 5 steps) to 4.0 min (125 atoms, spin-polarised, 16 steps) on 16 vCPUs, summing to 46 min.", "r²SCAN single point, 27 runs: from 15 s (42 atoms, 81 k-points) to 5.8 min (125 atoms, 3×3×3 k-mesh, spin-polarised) on 16 vCPUs, summing to 36 min.", "r²SCAN single point (42 atoms, 12 k-points): 13 s on 4 vCPUs (AMD EPYC).", "Together these used 23 vCPU-hours.", "Its runs, timed or not, include those on the perfect crystal, but not any shared ones behind its element's energy."]}}